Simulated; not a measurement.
{"formula": "V2Co3Zn", "space_group": "P4/mmm", "property": "magnetic moments under pressure", "method": {"name": "r²SCAN, from cells of slightly less and more volume with the shape and atoms relaxed, at 0 K", "program": "dft", "known_error": "In our tests of r²SCAN on three strongly magnetic metals, the net moment's fall with pressure was within 12% of the measured one in two of them, but three times too small in YFe₂, and in 29 crystals whose d ln m/d ln V was 1 or more, another meta-GGA found no magnetic order in half, and typically differed by a factor of two in the rest."}, "notes": ["The remaining notes are on the crystal's structure and ground state.", "r²SCAN puts the magnetic metals Cr, Fe and Co too low in energy beside many of their compounds, so one that has been made can seem unstable, most of all where that element is among its competing phases.", "r²SCAN can give a metal moments that are too large, or that the real one lacks, and can choose the wrong order."], "caution": "The crystal's structure or ground state is in some doubt; see the notes after the results.", "values": {"log_moment_slope_with_log_volume": 1.07, "hydrostatic_bulk_modulus_GPa": 189}, "structure": {"cell": {"a": 2.894, "c": 8.476}, "sites": [["V", "2g", 0, 0, 0.1706], ["Co", "1c", 0.5, 0.5, 0], ["Co", "2h", 0.5, 0.5, 0.3274], ["Zn", "1b", 0, 0, 0.5]], "relaxed_in": "r²SCAN", "starting_structure": "a calculated one from the Alexandria database"}, "ground_state": {"method": "r²SCAN", "program": "dft", "energy_above_hull_meV_per_atom": 30, "magnetic_order": "antiferromagnetic"}, "notes_on_the_results": {"notes": ["With 2% less and more volume (steps of 0.02 in ln V), and the shape and atoms relaxed, in the same magnetic order, the pressure changes by +3.96 and −3.59 GPa, which is a bulk modulus of 189 GPa. Each 1% of volume changes a by 0.30% and c by 0.40%.", "The integral of the spin density's size, which is 0.81 μB per atom, changes by −2.14% when squeezed and by +2.15% when stretched, so d ln m/d ln V is 1.07.", "The remaining notes are on the crystal's structure and ground state.", "The crystal's relaxation moved far from the starting structure.", "Against the structure on which the magnetic orders were first compared, the lowest one's relaxation strains the crystal by up to 1.6% and shifts atoms by up to 0.06 Å."]}, "run_times": {"this_property": ["r²SCAN relaxation in a fixed cell, 5 runs (12 atoms, 576 k-points, spin-polarised): from 10 s (2 steps) to 44 s (3 steps) on 16 vCPUs, summing to 2.0 min."]}}